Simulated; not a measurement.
{"formula": "La12Cu5Sn", "space_group": "Immm", "property": "Bader charges", "method": {"name": "r²SCAN, with Bader's analysis of the density", "program": "our DFT code", "known_error": "In our tests on over 100 crystals, our DFT code's and VASP's mean charges of an element differed by 0.01 e in the median, and by about 0.3 e at most, in perchlorates, where our DFT code's match a calculation with all the electrons."}, "notes": ["Sites are numbered by element in the order of the structure's list, and are given only where an element's atoms differ by 0.05 e or more.", "A Bader charge is not an oxidation state: in a salt it's usually smaller, and in an alloy it also counts how the atoms share the space.", "Our own script averages the atoms' charges, and gives any maximum of the density on a bond between two like atoms of a non-metal or metalloid to those atoms.", "Electrons between the atoms, as in an electride, count as an atom's unless the density has a maximum there.", "The values leave out spin–orbit coupling."], "structure": {"cell": {"a": 9.371, "b": 10.199, "c": 11.252}, "sites": [["La", "8l", 0, 0.1884, 0.214], ["La", "8m", 0.3044, 0, 0.3233], ["La", "8n", 0.2917, 0.1821, 0], ["Cu", "2a", 0, 0, 0], ["Cu", "4g", 0, 0.3623, 0], ["Cu", "4j", 0.5, 0, 0.1153], ["Sn", "2c", 0.5, 0.5, 0]], "relaxed_in": "r²SCAN", "starting_structure": "a calculated one from the Alexandria database"}, "values": {"mean_charges_e": {"La": 0.76, "Cu": -1.43, "Sn": -1.95}, "charges_of_unlike_sites_e": {"La1": 0.57, "La2": 0.8, "La3": 0.91, "Cu1": -1.56, "Cu2": -1.38, "Cu3": -1.41}, "mean_basin_volumes_Å3": {"La": 30.3, "Cu": 25.7, "Sn": 46.1}}, "ground_state": {"method": "r²SCAN", "program": "our DFT code", "energy_above_hull_meV_per_atom": 33, "magnetic_order": "none"}, "run_times": {"this_property": ["Our DFT code, r²SCAN single point with Bader charges (18 atoms, 192 k-points): 32 s on 16 vCPUs (AMD EPYC)."]}}